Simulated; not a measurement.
{"formula": "Ta3TeBr7", "space_group": "Cm", "property": "spin–orbit splittings at the band edges", "method": {"name": "r²SCAN with spin–orbit coupling", "program": "dft", "known_error": "In our tests on 11 semiconductors with no atom heavier than tellurium, r²SCAN's split-off energies were typically 5% under the measured ones (in Carrier and Wei, arXiv:cond-mat/0403409), while its gaps are usually too narrow, and its spin splittings have had only one test against measurement (Sakano et al., arXiv:1205.3005)."}, "notes": ["The bands, and so the gap, were made self-consistent with spin–orbit coupling, with no atom moved.", "Coordinates of k are in the reciprocal axes of the conventional cell."], "caution": "The crystal's structure or ground state is in some doubt; see the notes after the results.", "structure": {"cell": {"a": 12.409, "b": 7.155, "c": 8.964, "beta": 131.32}, "sites": [["Ta", "2a", 0, 0, 0], ["Ta", "4b", 0.204, 0.2022, 0.0029], ["Te", "2a", 0.9869, 0, 0.687], ["Br", "2a", 0.4247, 0, 0.2594], ["Br", "2a", 0.5371, 0, 0.7972], ["Br", "2a", 0.9025, 0, 0.2085], ["Br", "4b", 0.1704, 0.2509, 0.253], ["Br", "4b", 0.2882, 0.2475, 0.796]], "relaxed_in": "r²SCAN+rVV10", "starting_structure": "a calculated one from the Alexandria database"}, "values": {"r²SCAN_gap_without_the_coupling_eV": 0.89, "r²SCAN_gap_with_the_coupling_eV": 0.88, "valence_top_at": "near k = (0.5, 0.37, −0.71)", "conduction_bottom_at": "near k = (0.92, 0, −0.44)", "valence_spin_splitting_meV": 18, "conduction_spin_splitting_meV": 19, "conduction_spin_splitting_coefficient_α_eV_Å": 0.21}, "ground_state": {"method": "r²SCAN+rVV10", "program": "dft", "energy_above_hull_meV_per_atom": 0, "magnetic_order": "none"}, "notes_on_the_results": {"notes": ["Without the coupling, neither edge is a threefold level that lies clear of the other bands, so no split-off energy is given.", "Spins at the valence edge: the band's two branches lie 18 meV apart. The edge is a valley away from the k-points at which time reversal makes them meet, so it has no linear coefficient. Of such points the band comes nearest to the edge at the zone-boundary point k = (1, 0, −0.5), 4.9 meV lower, near which its branches part by 2αk, with α of 0.12 eV Å along [1 0 −2], under 0.05 along [0 1 0], and next to nothing at right angles to both.", "Spins at the conduction edge: the band's two branches lie 19 meV apart. The edge lies 0.047 Å⁻¹ from the zone-boundary point k = (1, 0, −0.5), where time reversal makes them meet, and 4.4 meV lower than the band there. Near that point they part by 2αk, with a linear coefficient α of 0.21 eV Å roughly along [0 0 1] and next to nothing across it. The spins keep mostly to one axis, along [0 1 0]. Their component along it makes up 99% of their squared length, with each direction of k weighted by its splitting squared. Rashba's pattern makes up 41% of the spins' squared length, with the same weights.", "The remaining notes are on the crystal's structure and ground state.", "At its size, the gap in r²SCAN+rVV10 is typically 20 to 40% too narrow, by our tests, and can be under half the real one."]}, "run_times": {"this_property": ["r²SCAN single point, 2 runs (11 atoms): 12 s (32 k-points) and 35 s (144 k-points) on 4 vCPUs (Intel Xeon).", "r²SCAN single point with band energies, 2 runs (11 atoms, 100 k-points): 14 s (bands at 33 k-points) and 35 s (bands at 133 k-points) on 16 vCPUs (Intel Xeon).", "r²SCAN+SOC single point with band energies (11 atoms, 60 k-points, with a search for the band edges over many further k-points): 70 s on 16 vCPUs (Intel Xeon).", "Together these used 35 vCPU-minutes."]}}